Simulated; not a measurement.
{"material": "amorphous Si₈₁H₁₉ at 2.269 g/cm³", "family": "covalent amorphous films", "design": {"base": "Si", "second": "H", "second_percent": 19, "third": null, "third_percent": 0, "fourth": null, "fourth_percent": 0, "packing": 101}, "nominal_atomic_percent": {"H": 19.0, "Si": 81.0}, "method": "One cell of this glass, which learned potentials quenched from the melt and DFT then relaxed. One cell's values scatter about the glass's. Springs hindered gas molecules from forming while it was hot, and where there is Si they also hinder any O from bonding to C or H. The density is an input. So fast a quench leaves far more dangling bonds than a real film has, and the composition may really crystallise or unmix. VASP then calculated the cells in r²SCAN+rVV10 at one k-point, without spin. A cell counts as relaxed if no force is over 0.15 eV/Å. A learned potential proposes how the ions follow a strain or a field, and directions in which it slides are pinned. That can leave one cell's modulus a fifth too high. The moduli are Voigt's averages, an upper bound. Neighbours are counted within 0.4 Å of the sum of their covalent radii but not across four-membered rings, and their means are over the atoms other than hydrogen. The mean bond length averages each kind of bond's median, and leaves out bonds to hydrogen. The formation energy is from the elements' crystals and molecules, whose runs had their own cutoff and k-meshes, with no correction. The electrons' responses are plain r²SCAN's. The spectrum is of independent electrons on a finer mesh, with the empty bands raised by HSE06's shift. The index is at 633 nm, from ε∞ in a finite field, with that spectrum's dispersion. A defect's absorption can pull a cell's index below √ε∞.", "check_against_measurements": {"summary": "Against measurements on deposited films, at their measured densities, this method's mean error, and its root-mean-square error in a change, were: Young's modulus 15% high and 31% (9 cases, and 4 with no value); index 31% high and 76% (10 cases, and 7 with no value); dielectric constant κ 4% low and 23% (13 cases, and 1 with no value). Over amorphous materials of all sorts, they were 1% high and 2% for 50 bond lengths, and 1% high and 13% for 53 coordination numbers. The index did no better than predicting no change. No formation energy or thermal conductivity was compared.", "properties": {"Young's modulus": {"bar": "missed, with an error in a change of 31%, against a bar of 22% and 143% for predicting no change", "least_change_taken_as_resolved": "37%"}, "dielectric constant κ": {"bar": "missed, with an error in a change of 23%, against a bar of 15% and 40% for predicting no change", "least_change_taken_as_resolved": "27%"}, "mean bond length": {"bar": "missed, with an error in a change of 2.7% among films, against a bar of 2% and 22% for predicting no change", "least_change_taken_as_resolved": "4%"}, "mean coordination number": {"bar": "missed, with an error in a change of 13% (15% among films), against a bar of 10% and 69% for predicting no change", "least_change_taken_as_resolved": "17%"}}, "failed": {"refractive index": "an error in a change of 76%, against a bar of 3.5% and 18% for predicting no change"}}, "atoms_in_the_cell": {"H": 22, "Si": 93}, "density_g_per_cm3": 2.269, "youngs_modulus_gpa": 107.917, "mean_coordination": 4.0, "mean_bond_length_angstrom": 2.335, "formation_energy_ev_per_atom": 0.227, "pressure_gpa": 3.024, "static_dielectric_constant": 14.286, "refractive_index": 4.002, "bulk_modulus_gpa": 73.313, "shear_modulus_gpa": 43.006, "electronic_dielectric_constant": 12.905, "hse06_gap_between_levels_at_gamma_ev": 0.952, "failures": [], "structure_from_the_learned_potential": {"cubic_cell_side_angstrom": 12.446, "positions_angstrom": {"H": [[11.922, 9.222, 4.738], [10.368, 5.349, 3.956], [10.557, 3.422, 5.24], [8.927, 11.025, 8.949], [5.972, 1.005, 2.498], [9.662, 10.104, 4.802], [3.707, 1.091, 9.135], [12.054, 0.35, 4.69], [6.179, 11.117, 6.432], [9.315, 5.39, 5.512], [8.598, 2.279, 4.287], [8.7, 9.807, 6.966], [7.197, 12.095, 4.359], [7.619, 8.505, 5.746], [10.288, 0.957, 2.959], [11.063, 4.758, 1.695], [7.821, 0.333, 2.21], [12.124, 11.396, 6.355], [6.495, 9.269, 7.41], [10.2, 2.708, 0.918], [9.505, 12.17, 5.765], [10.312, 3.157, 3.276]], "Si": [[5.926, 1.667, 5.616], [9.387, 5.905, 8.722], [2.244, 3.976, 9.113], [5.492, 4.633, 7.986], [7.317, 6.034, 7.636], [12.172, 11.54, 9.642], [4.424, 8.217, 5.563], [11.553, 4.809, 11.417], [9.267, 4.93, 10.789], [0.614, 8.164, 11.631], [6.843, 7.467, 3.093], [5.541, 10.624, 1.968], [11.157, 0.399, 1.886], [7.667, 0.554, 0.747], [3.647, 11.614, 3.061], [9.684, 1.364, 10.436], [1.491, 2.38, 3.633], [1.309, 2.38, 10.486], [10.803, 10.798, 11.393], [10.309, 7.988, 9.114], [6.293, 2.723, 9.221], [6.793, 5.223, 3.639], [10.017, 3.747, 1.963], [1.196, 3.897, 5.354], [2.65, 9.7, 6.035], [3.29, 11.504, 7.323], [0.13, 6.961, 6.585], [1.797, 5.156, 1.138], [7.247, 10.838, 3.564], [1.845, 8.287, 2.861], [3.695, 10.196, 9.259], [5.455, 8.362, 1.434], [0.261, 6.657, 2.254], [2.921, 0.748, 10.363], [3.166, 8.699, 1.031], [9.334, 9.105, 10.899], [9.57, 0.81, 6.788], [11.1, 8.127, 5.34], [4.841, 3.259, 12.256], [9.069, 8.015, 2.543], [11.802, 1.469, 7.317], [4.534, 4.825, 3.989], [11.379, 5.28, 7.701], [11.85, 10.534, 7.538], [2.076, 10.7, 0.225], [9.509, 10.149, 3.315], [11.831, 1.431, 9.603], [8.018, 6.079, 12.386], [6.372, 0.355, 9.011], [11.612, 3.512, 6.277], [7.077, 9.076, 10.379], [1.69, 10.541, 3.991], [2.474, 6.917, 12.188], [1.031, 8.87, 7.551], [2.498, 0.276, 1.309], [4.132, 7.898, 8.906], [3.961, 6.446, 7.116], [4.971, 1.078, 3.591], [3.632, 2.828, 2.978], [4.092, 1.073, 12.297], [2.544, 2.938, 6.987], [10.735, 6.722, 3.556], [8.669, 0.044, 8.805], [0.399, 5.413, 9.504], [9.82, 0.172, 12.414], [4.637, 3.532, 6.117], [0.226, 7.77, 9.42], [7.082, 2.789, 0.315], [6.21, 7.475, 11.861], [9.528, 7.753, 0.322], [5.692, 10.972, 10.361], [8.083, 3.013, 10.669], [7.944, 4.859, 5.668], [0.67, 3.408, 0.017], [4.38, 4.323, 10.129], [1.106, 0.346, 4.725], [1.926, 11.108, 10.399], [6.418, 8.133, 8.361], [7.85, 4.496, 1.674], [2.029, 6.013, 5.746], [8.155, 2.44, 5.703], [4.008, 4.595, 1.562], [10.027, 9.182, 7.146], [0.601, 1.71, 1.606], [11.744, 10.7, 2.634], [3.302, 6.895, 4.033], [1.661, 0.757, 6.944], [6.549, 8.94, 4.82], [5.447, 12.309, 6.959], [4.319, 6.588, 10.811], [5.742, 11.899, 0.042], [12.342, 9.974, 0.494], [11.597, 6.775, 0.209]]}}, "structure_relaxed_by_dft": {"cubic_cell_side_angstrom": 12.446, "positions_angstrom": {"H": [[11.867, 9.17, 4.643], [10.283, 5.325, 3.823], [10.572, 3.457, 5.22], [8.793, 11.103, 8.906], [5.905, 1.035, 2.388], [9.664, 10.021, 4.809], [3.704, 1.03, 9.171], [11.959, 0.149, 4.774], [6.231, 11.143, 6.525], [9.417, 5.399, 5.483], [8.658, 2.357, 4.245], [8.72, 9.849, 6.939], [7.173, 12.082, 4.41], [7.688, 8.447, 5.722], [10.301, 0.981, 2.935], [11.142, 4.718, 1.66], [7.886, 0.432, 2.256], [12.133, 11.357, 6.329], [6.473, 9.314, 7.378], [10.203, 2.671, 0.886], [9.467, 12.188, 5.725], [10.365, 3.147, 3.258]], "Si": [[6.018, 1.636, 5.559], [9.41, 5.914, 8.718], [2.297, 3.977, 9.134], [5.538, 4.683, 7.637], [7.372, 6.118, 7.588], [12.165, 11.565, 9.604], [4.483, 8.175, 5.641], [11.576, 4.82, 11.401], [9.285, 4.943, 10.785], [0.616, 8.199, 11.621], [6.816, 7.479, 3.065], [5.577, 10.617, 1.989], [11.142, 0.369, 1.861], [7.694, 0.601, 0.786], [3.684, 11.533, 3.102], [9.639, 1.425, 10.414], [1.365, 2.229, 3.724], [1.311, 2.381, 10.482], [10.803, 10.837, 11.351], [10.316, 8.005, 9.092], [6.092, 2.949, 9.24], [6.872, 5.239, 3.615], [10.077, 3.726, 1.931], [1.196, 3.85, 5.371], [2.73, 9.679, 6.101], [3.311, 11.495, 7.371], [0.119, 6.958, 6.531], [1.731, 5.19, 1.142], [7.239, 10.822, 3.615], [1.856, 8.294, 2.833], [3.721, 10.216, 9.334], [5.46, 8.385, 1.393], [0.222, 6.679, 2.278], [2.917, 0.74, 10.412], [3.168, 8.687, 0.989], [9.353, 9.139, 10.867], [9.582, 0.824, 6.753], [11.06, 8.089, 5.307], [4.806, 3.24, 0.028], [9.02, 8.069, 2.492], [11.818, 1.477, 7.315], [4.583, 4.971, 3.886], [11.4, 5.292, 7.705], [11.872, 10.512, 7.521], [2.037, 10.7, 0.247], [9.477, 10.172, 3.326], [11.804, 1.47, 9.597], [8.066, 6.125, 12.37], [6.303, 0.511, 9.012], [11.6, 3.524, 6.29], [7.096, 9.132, 10.353], [1.756, 10.445, 4.055], [2.479, 6.897, 12.139], [1.045, 8.835, 7.545], [2.51, 0.237, 1.379], [4.186, 7.9, 8.982], [3.882, 6.437, 7.217], [5.029, 0.97, 3.59], [3.535, 2.66, 3.253], [4.083, 1.049, 12.362], [2.559, 2.902, 6.998], [10.648, 6.723, 3.513], [8.599, 0.133, 8.765], [0.433, 5.409, 9.499], [9.812, 0.207, 12.38], [4.589, 3.433, 5.879], [0.241, 7.771, 9.432], [7.087, 2.819, 0.303], [6.251, 7.496, 11.839], [9.564, 7.806, 0.295], [5.718, 11.06, 10.378], [8.017, 3.08, 10.602], [8.027, 4.917, 5.653], [0.668, 3.398, 0.026], [4.364, 4.201, 10.358], [1.016, 0.178, 4.784], [1.898, 11.102, 10.421], [6.448, 8.179, 8.335], [7.915, 4.522, 1.638], [2.023, 5.975, 5.74], [8.217, 2.488, 5.671], [3.786, 4.364, 1.772], [10.032, 9.183, 7.119], [0.61, 1.676, 1.608], [11.698, 10.681, 2.649], [3.285, 6.959, 4.092], [1.669, 0.732, 6.955], [6.579, 8.9, 4.844], [5.451, 12.343, 6.968], [4.38, 6.523, 10.837], [5.776, 11.922, 0.088], [12.299, 10.004, 0.488], [11.612, 6.793, 0.192]]}}, "run_times": ["melt and quenches on learned NEPs in LAMMPS, and an anneal on PET-MAD-S 1.6, 6 runs (115 to 116 atoms): 4,741 to 6,212 s each on 4 vCPUs (AMD EPYC).", "r²SCAN+rVV10 relaxation in VASP, 6 runs (115 to 116 atoms): 275 to 508 s each on 16 vCPUs (AMD EPYC).", "r²SCAN response to a field in VASP, 4 runs (115 to 116 atoms): 710 to 1,316 s each on 16 vCPUs (AMD EPYC).", "r²SCAN+rVV10 force constants in VASP, 4 runs (115 to 116 atoms): 337 to 911 s each on 16 vCPUs (AMD EPYC).", "r²SCAN+rVV10 elastic constants in VASP, 6 runs (115 to 116 atoms): 422 to 846 s each on 16 vCPUs (AMD EPYC, Intel Xeon).", "HSE06 levels in VASP, 4 runs (115 to 116 atoms): 61 to 118 s each on 16 vCPUs (AMD EPYC).", "r²SCAN optical spectrum in VASP, 4 runs (115 to 116 atoms): 270 to 364 s each on 16 vCPUs (AMD EPYC)."]}